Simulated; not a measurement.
{"step": "N2H4* → 2 NH2*", "covered_by": "CO*, 14 in the cell, or 12.5 a nm²", "face": "Mo(110)", "about": "Part of a network of reactions for the thermal atomic layer deposition of Mo on itself. The slab was cut from the crystal at rev-vdW-DF2's lattice (a = 3.149 Å), and is 6.7 Å thick, with its lowest 50% of atoms held. In rev-vdW-DF2's tests of this slab with Cl, CO and an adatom, a finer k-mesh than the energies' moved an energy of adsorption by up to 0.03 eV (1.5%), a wider cell (where the site was the same) by 0.02 eV (0.8%), and more held layers by 0.02 eV (0.9%), where the percentages are of those energies' mean size. ", "method": "Plane-wave PAW DFT in our DFT code. rev-vdW-DF2 made the structures and vibrations, from starts that learned potentials proposed, and r²SCAN+rVV10, optB88-vdW and RPBE are single points on those structures. optB88-vdW is close kin to rev-vdW-DF2, so their agreement shows little. RPBE has no dispersion, so it binds large fragments too weakly, to the slab and to each other. A star marks what is adsorbed. Energies are electronic, with no zero-point energy unless they say so. PET-MAD ran with D3 dispersion. The slab is Mo64, with its lowest 32 atoms held, in a cell of 1.12 nm² by 22.5 Å, with a dipole correction. Its k-mesh is 2×2 shifted for structures and 3×3 for energies, which are extrapolated from a Gaussian smearing of 0.2 eV. Each energy had a search for lower electronic states. rev-vdW-DF2's also tested for a magnet, and the other methods have spin only where it found one. In a bond or a structure the slab's atoms are marked (s) and the layer's (l), and z is from the slab's highest atom under the layer alone. Atoms count as bonded within 1.22 times the sum of their covalent radii plus 0.1 Å, and hollows of different stacking aren't told apart. Wavenumbers are with the slab held still, so by the reduced mass the stretch of a bond to one of its atoms is too low, by up to about half where that atom is much the lighter. The layer is held still too, so the stretch of a heavy atom's bond to one of its light atoms can be several times too low. The layer's copies are spectators, and whatever the equation names is added to them. Every structure has that same count, which stay whole on the slab but are arranged anew, and its energy is taken against the layer alone, as its own search arranged it, which needn't be the lowest way. What is added can squeeze the spectators into the rest of a small cell, which can cost more than on a wide face at this coverage. Only a metal atom that is added, bare or in a complex, may bond to spectators, and not if one of its ligands is their like. Any other bond to one counts as another species, and so as another step. Whether such a layer would form, or last at a process's temperature, isn't tested here. Each reactant and product is at its lowest found, in a cell of its own with the whole layer.", "the_layer_alone_in_rev-vdW-DF2": {"copies_by_their_bonds": {"C to 1 Mo": 6, "C to 2 Mo": 4, "C to 3 Mo": 4}}, "search": "The learned potential PET-MAD began 18 scans and 40 guesses with the bonds half made, tried tops in 112 further arrangements of the spectators, and refined the lowest. DFT tried 3 of its lowest paths, and a lower one may exist. Moves between sites, of the spectators too, are taken to be faster than the step.", "known_errors": ["Against 15 barriers of small molecules on Ru, Rh, Ir and NiAl, derived from measurements (three are those of functionals that match molecular beams, one of them RPBE), the mean absolute error was 0.41 eV (46% of the mean size) in rev-vdW-DF2, 0.50 (55%) in r²SCAN+rVV10, 0.35 (39%) in optB88-vdW and 0.16 (18%) in RPBE. On average rev-vdW-DF2 put the 7 from the gas 0.56 eV (77%) too low, the 5 splittings on the surface 0.29 eV (31%) too low and the 3 recombinations 0.28 eV (22%) too high. In rev-vdW-DF2, 29 differences between them of over 0.2 eV (0.87 on average) were 58% off, and 86% had the right sign. So rev-vdW-DF2 missed our pass mark (0.2 eV and 25%, with differences under 50% off and 85% right in sign). RPBE met it. Trends between faces are barely tested. No measured case had a halogen, a precursor or a large ligand, or was on Mo or a silicide.", "That check is of clean faces. Among spectators only two values were checked, water's binding among O on Ru and CO's barrier to burning among O on Rh (with 0.44 of a layer, against the measured 0.5), and the mean absolute error was 0.18 eV (20% of the mean size) in rev-vdW-DF2, 0.33 (37%) in r²SCAN+rVV10, 0.18 (21%) in optB88-vdW and 0.27 (30%) in RPBE. These are too few for a pass.", "A lower arrangement may exist. A fragment that is no step's reactant has seldom had such a start.", "Of 161 random states and tops on covered faces, a search twice as long from another seed found one lower by over 0.1 eV for 29 (18%), by 1.12 eV at most, and only a higher one for 25. It found one for 1 of the 2 that had none.", "In 14 random cases with no spin in the narrower cells, VASP's r²SCAN+rVV10 gave the saddles' heights over their two ends within 0.008 eV of this program's on average (1.0% of their mean size), and 0.04 eV at worst."], "outcome": "The top is a saddle that was converged on DFT's forces, with a negative curvature along its mode. DFT relaxations from its two sides gave the structures before and after it. Those could stop at 0.05 eV/Å, so either may be a shelf and no true minimum.", "top_above_the_reactants_eV": {"covered": {"rev-vdW-DF2": 1.32, "r²SCAN+rVV10": 1.57, "optB88-vdW": 1.17, "RPBE": 1.3, "range": "0.40 eV, 30% of their mean size (0.40 eV without RPBE)"}, "clean": {"rev-vdW-DF2": 0.28, "r²SCAN+rVV10": 0.39, "optB88-vdW": 0.24, "RPBE": 0.27}}, "top_above_the_free_molecule_eV": {"covered": {"rev-vdW-DF2": -0.34, "r²SCAN+rVV10": -0.57, "optB88-vdW": -0.28, "RPBE": 1.51, "range": "2.08 eV, 308% of their mean size (0.29 eV without RPBE)", "signs": "differ, but only by RPBE's"}, "clean": {"rev-vdW-DF2": -1.45, "r²SCAN+rVV10": -1.49, "optB88-vdW": -1.47, "RPBE": -0.64}}, "top_above_the_products_eV": {"covered": {"rev-vdW-DF2": 2.75, "r²SCAN+rVV10": 3.37, "optB88-vdW": 2.45, "RPBE": 2.27, "range": "1.10 eV, 41% of their mean size (0.92 eV without RPBE)"}, "clean": {"rev-vdW-DF2": 2.93, "r²SCAN+rVV10": 3.17, "optB88-vdW": 2.94, "RPBE": 2.84}}, "reaction_energy_eV": {"covered": {"rev-vdW-DF2": -1.43, "r²SCAN+rVV10": -1.79, "optB88-vdW": -1.28, "RPBE": -0.97, "range": "0.82 eV, 60% of their mean size (0.51 eV without RPBE)", "signs": "agree"}, "clean": {"rev-vdW-DF2": -2.65, "r²SCAN+rVV10": -2.78, "optB88-vdW": -2.7, "RPBE": -2.57}}, "rise_of_the_top_from_the_clean_face_eV": {"rev-vdW-DF2": 1.11, "r²SCAN+rVV10": 0.92, "optB88-vdW": 1.19, "RPBE": 2.15, "range": "1.23 eV, 92% of their mean size (0.27 eV without RPBE)", "signs": "agree"}, "rates": {"about": "By transition-state theory, at kT/h over the highest in free energy of the top and the two sides, with no tunnelling, diffusion or count of equivalent paths. Where two fragments meet, a constant is per site, and is to be multiplied by both coverages. The adsorbate's atoms vibrate harmonically on a rigid slab, with imaginary modes and those under 50 cm⁻¹ raised to that, which understates the entropy of what is loosely bound. They leave out the layer's own vibrations and the entropy of its arrangements.", "°C": [200, 300, 400], "forward": {"rev-vdW-DF2_zero_point_change_to_the_top_eV": -0.15, "rev-vdW-DF2_prefactor_over_the_top_at_300_°C_per_s": "1.3e+13", "log10_rate_constant_per_s": {"rev-vdW-DF2": [0.6, 2.8, 4.4], "r²SCAN+rVV10": [-2.2, 0.6, 2.5], "optB88-vdW": [2.1, 4.1, 5.5], "RPBE": [0.7, 3.0, 4.6], "range": [4.3, 3.5, 3.0], "range_without_RPBE": [4.3, 3.5, 3.0]}}, "backward": {"rev-vdW-DF2_zero_point_change_to_the_top_eV": -0.04, "rev-vdW-DF2_prefactor_over_the_top_at_300_°C_per_s": "1.4e+13", "log10_rate_constant_per_s": {"rev-vdW-DF2": [-15.8, -10.7, -7.1], "r²SCAN+rVV10": [-22.3, -16.1, -11.7], "optB88-vdW": [-12.5, -8.0, -4.8], "RPBE": [-10.7, -6.5, -3.5], "range": [11.6, 9.6, 8.2], "range_without_RPBE": [9.8, 8.1, 6.9]}}, "from_the_gas": {"about": "Of an ideal gas that is trapped at every collision, and then either leaves or takes this step, on 15 sites a nm². It assumes a free way to where the path begins, which may be a ready hole in the layer, so the real chance may be orders of magnitude lower.", "collisions_per_site_and_s_at_10_Pa": [14000.0, 13000.0, 12000.0], "log10_chance_per_collision_if_the_way_in_is_free": {"rev-vdW-DF2": [-1.4, -1.9, -2.2], "r²SCAN+rVV10": [0.0, -0.2, -0.6], "optB88-vdW": [-1.9, -2.4, -2.7], "RPBE": [-21.0, -18.1, -16.0], "range": [21.0, 17.9, 15.4], "range_without_RPBE": [1.9, 2.2, 2.1]}}}, "in_rev-vdW-DF2": {"apart": {"N2H4*": "N to 1 Mo (×2)", "NH2*": "N to 2 Mo"}, "along_the_path": {"before": {"eV_against_the_top_on_the_structures_mesh": -0.98, "parting_N1–N4_Å": 1.46, "bonded": "N to 1 Mo (×2)"}, "top": {"eV_against_the_top_on_the_structures_mesh": 0.0, "parting_N1–N4_Å": 2.0, "bonded": "N to 1 Mo (×2)"}, "after": {"eV_against_the_top_on_the_structures_mesh": -0.65, "parting_N1–N4_Å": 2.75, "bonded": "N to 1 Mo (×2)"}}, "at_the_top": {"bonds_to_the_slab_Å": {"N1–Mo(s)": [2.08], "N4–Mo(s)": [2.08]}, "own_bonds_Å": {"N1–H2": 1.03, "N1–H3": 1.03, "N4–H5": 1.03, "N4–H6": 1.03}, "bader_charge_e": -0.15, "bader_charges_e": {"N1": -0.92, "H2": 0.42, "H3": 0.42, "N4": -0.92, "H5": 0.42, "H6": 0.43}, "work_function_eV": {"the_layer_alone": 6.69, "with_it": 6.47}, "wavenumbers_cm-1": "516i 163 323 333 417 437 645 647 763 788 881 917 1505 1530 3265 3274 3375 3385", "to_the_nearest_spectators_Å": ["H6–O(l) 1.93", "H3–O(l) 1.93", "H5–O(l) 2.04"], "structure_Å": "N1 0.00 0.00 2.08; H2 0.78 0.39 2.61; H3 -0.80 -0.09 2.72; N4 0.58 -1.92 2.07; H5 1.44 -1.79 2.62; H6 -0.14 -2.29 2.70; Mo(s) -0.33 0.25 0.03; Mo(s) 0.63 -2.36 0.04; O(l) -1.33 -3.81 2.84; O(l) -2.32 -1.29 2.80; O(l) 3.01 -0.49 2.83"}}, "notes": ["In RPBE the reactant lies above the free molecule at this structure, so barriers and rates from that state mean little there."], "doubts": ["The barrier to getting through the layer from the gas has no estimate here, and may be what limits this step."], "run_times": ["a search for a fragment's layers with the learned potential PET-MAD (104 atoms): 2,762 s on 16 vCPUs (AMD EPYC).", "anneals by molecular dynamics, and relaxations with a learned potential, and not DFT (92 atoms): 118 s on one shared H100.", "relaxations with a learned potential, and not DFT (92 atoms): 1 s on one shared H100.", "rev-vdW-DF2 relaxation of a slab in our DFT code, 4 runs (92 atoms): 68 to 89 s each on 16 vCPUs (AMD EPYC).", "rev-vdW-DF2 single point on a slab in our DFT code, with a search for lower electronic states, 3 runs (92 to 98 atoms): 21 to 471 s each on 16 vCPUs (AMD EPYC, Intel Xeon).", "a search for a fragment's poses with the learned potential PET-MAD (70 atoms): 176 s on 16 vCPUs (AMD EPYC).", "a search for a step's saddles with the learned potential PET-MAD, 2 runs (70 to 98 atoms): 758 to 1,241 s each on 16 vCPUs (AMD EPYC).", "a search for a fragment's poses among spectators with the learned potential PET-MAD (98 atoms): 466 s on 16 vCPUs (AMD EPYC).", "rev-vdW-DF2 search for a saddle and its ends in our DFT code, with the learned potential PET-MAD choosing the steps (98 atoms): 770 s on 16 vCPUs (AMD EPYC).", "r²SCAN+rVV10 single point on a slab in our DFT code, with a search for lower electronic states, 2 runs (92 to 98 atoms): 139 to 287 s each on 16 vCPUs (AMD EPYC).", "optB88-vdW single point on a slab in our DFT code, with a search for lower electronic states, 2 runs (92 to 98 atoms): 37 to 103 s each on 16 vCPUs (AMD EPYC, Intel Xeon).", "RPBE single point on a slab in our DFT code, with a search for lower electronic states, 2 runs (92 to 98 atoms): 37 to 58 s each on 16 vCPUs (AMD EPYC).", "rev-vdW-DF2 force constants of an adsorbate by finite differences in our DFT code (98 atoms): 1,757 s on 16 vCPUs (Intel Xeon)."]}